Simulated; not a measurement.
{"material": "amorphous B₂Ca₂O₅ on 4H-SiC", "family": "amorphous insulators on GaN and silicon carbide", "design": {"channel": "4H-SiC", "host": "B", "guest": "Ca", "share": 0.5, "nitrogen": 0}, "what": "one periodic stack of amorphous B₂Ca₂O₅ and 4H-SiC(0001), with two interfaces", "formula": "Ca26B26C120H24O77Si120", "method": "Quenched from the melt with the learned potential PET-MAD, and partly relaxed in r²SCAN with the channel's inner planes held. The barriers use this stack's line-up, HSE06 edges for the channel, and dielectric-dependent PBE0 edges for the vibrating glass. The channel is two mirrored halves, whose backs are capped with hydrogen and face each other across a gap.", "check_against_measurements": {"summary": "Barriers for holes were compared with 18 photoemission values from three groups, mostly of simple oxides on GaN. A change of insulator within one group's values was 0.63 eV off, against 1.03 eV for predicting no change, but among the metal oxides alone it was hardly better than predicting no change. Barriers for electrons failed the same check (1.6 eV off, no better than no change), and oxynitrides, the interface's own dipole and the other properties are unchecked.", "properties": {"barrier for holes": {"bar": "missed, with an error in a change of 0.63 eV, where 0.5 was allowed and predicting no change gives 1.03", "least_change_taken_as_resolved": "0.65 eV"}}, "failed": {"barrier for electrons": "an error in a change of 1.63 eV, against a bar of 0.50 and 1.60 for predicting no change"}}, "known_limit": "Against 12 measured cases on GaN and SiC, ten of this method's conduction edges were within about 0.8 eV, as often high as low. MgO's was about 3 eV too low, and that of an oxide of Al and Ti 1.5 eV too high. So a change in the barrier for electrons between insulators was no better than predicting none.", "caveats": ["By our own rule, a cell is partly crystallised if its cations' strongest Bragg peak is over half a perfect crystal's. Glassy ones have 0.15 to 0.4 of it, and some lie between.", "The hybrid's gaps of these glasses can miss those of real films by about 2 eV either way. Silica's is 9.9 eV against a measured 8.9 (Afanas'ev and Stesmans, 2000), and MgO's barriers on GaN are 2.3 eV for holes and 0.1 for electrons, against a measured 1.2 and 2.8 (Supardan and colleagues, 2019)."], "quench_ps": 13.8, "partly_crystallised": false, "strongest_bragg_peak_of_the_cations": 0.155, "barriers_ev": {"electrons": 0.864, "holes": 3.247}, "r2scan_gap_at_one_k_point_ev": 2.758, "largest_force_left_ev_angstrom": 0.275, "structure_from_learned_potential": {"lattice_angstrom": [[9.228, 5.328, 0.0], [-9.228, 5.328, 0.0], [0.0, 0.0, 50.295]], "sites_fractional": [["Si", 0.9989, 0.5038, 0.5457], ["Si", 0.1629, 0.8391, 0.5458], ["Si", 0.0034, 0.0081, 0.5452], ["Si", 0.1651, 0.3325, 0.544], ["Si", 0.328, 0.6745, 0.5484], ["Si", 0.3403, 0.1736, 0.5435], ["Si", 0.5026, 0.5088, 0.5444], ["Si", 0.666, 0.8315, 0.5442], ["Si", 0.5017, 0.0043, 0.5457], ["Si", 0.6635, 0.3361, 0.5444], ["Si", 0.8256, 0.67, 0.5444], ["Si", 0.833, 0.1709, 0.5463], ["C", 0.1649, 0.6715, 0.5332], ["C", 0.3341, 0.0031, 0.5326], ["C", 0.1704, 0.1696, 0.5317], ["C", 0.3312, 0.5056, 0.5344], ["C", 0.4983, 0.8346, 0.5336], ["C", 0.5012, 0.341, 0.5314], ["C", 0.6645, 0.6691, 0.5303], ["C", 0.8332, 0.0031, 0.5332], ["C", 0.6671, 0.1707, 0.5326], ["C", 0.8314, 0.5035, 0.5331], ["C", 0.9957, 0.837, 0.5329], ["C", 0.9997, 0.3361, 0.5327], ["Si", 0.1669, 0.6675, 0.4955], ["Si", 0.3335, 0.0001, 0.495], ["Si", 0.1672, 0.1668, 0.4945], ["Si", 0.3329, 0.5018, 0.4956], ["Si", 0.4989, 0.833, 0.4955], ["Si", 0.5004, 0.3348, 0.4944], ["Si", 0.6664, 0.667, 0.4939], ["Si", 0.8333, 0.0005, 0.4953], ["Si", 0.6668, 0.1672, 0.4951], ["Si", 0.8331, 0.5005, 0.4952], ["Si", 0.9991, 0.834, 0.4952], ["Si", 0.9996, 0.3337, 0.4951], ["C", 0.1667, 0.5, 0.4824], ["C", 0.3333, 0.8333, 0.4824], ["C", 0.1667, 1.0, 0.4824], ["C", 0.3333, 0.3333, 0.4824], ["C", 0.5, 0.6667, 0.4824], ["C", 0.5, 0.1667, 0.4824], ["C", 0.6667, 0.5, 0.4824], ["C", 0.8333, 0.8333, 0.4824], ["C", 0.6667, 1.0, 0.4824], ["C", 0.8333, 0.3333, 0.4824], ["C", 0.0, 0.6667, 0.4824], ["C", 0.0, 0.1667, 0.4824], ["Si", 0.1667, 0.5, 0.4447], ["Si", 0.3333, 0.8333, 0.4447], ["Si", 0.1667, 1.0, 0.4447], ["Si", 0.3333, 0.3333, 0.4447], ["Si", 0.5, 0.6667, 0.4447], ["Si", 0.5, 0.1667, 0.4447], ["Si", 0.6667, 0.5, 0.4447], ["Si", 0.8333, 0.8333, 0.4447], ["Si", 0.6667, 1.0, 0.4447], ["Si", 0.8333, 0.3333, 0.4447], ["Si", 0.0, 0.6667, 0.4447], ["Si", 0.0, 0.1667, 0.4447], ["C", 0.1667, 0.6667, 0.4322], ["C", 0.3333, 0.0, 0.4322], ["C", 0.1667, 0.1667, 0.4322], ["C", 0.3333, 0.5, 0.4322], ["C", 0.5, 0.8333, 0.4322], ["C", 0.5, 0.3333, 0.4322], ["C", 0.6667, 0.6667, 0.4322], ["C", 0.8333, 0.0, 0.4322], ["C", 0.6667, 0.1667, 0.4322], ["C", 0.8333, 0.5, 0.4322], ["C", 0.0, 0.8333, 0.4322], ["C", 0.0, 0.3333, 0.4322], ["Si", 0.1667, 0.6667, 0.3947], ["Si", 0.3333, 0.0, 0.3947], ["Si", 0.1667, 0.1667, 0.3947], ["Si", 0.3333, 0.5, 0.3947], ["Si", 0.5, 0.8333, 0.3947], ["Si", 0.5, 0.3333, 0.3947], ["Si", 0.6667, 0.6667, 0.3947], ["Si", 0.8333, 0.0, 0.3947], ["Si", 0.6667, 0.1667, 0.3947], ["Si", 0.8333, 0.5, 0.3947], ["Si", 0.0, 0.8333, 0.3947], ["Si", 0.0, 0.3333, 0.3947], ["C", 1.0, 0.5, 0.3823], ["C", 0.1667, 0.8333, 0.3823], ["C", 0.0, 0.0, 0.3823], ["C", 0.1667, 0.3333, 0.3823], ["C", 0.3333, 0.6667, 0.3823], ["C", 0.3333, 0.1667, 0.3823], ["C", 0.5, 0.5, 0.3823], ["C", 0.6667, 0.8333, 0.3823], ["C", 0.5, 1.0, 0.3823], ["C", 0.6667, 0.3333, 0.3823], ["C", 0.8333, 0.6667, 0.3823], ["C", 0.8333, 0.1667, 0.3823], ["Si", 1.0, 0.5, 0.3446], ["Si", 0.1667, 0.8333, 0.3446], ["Si", 0.0, 0.0, 0.3446], ["Si", 0.1667, 0.3333, 0.3446], ["Si", 0.3333, 0.6667, 0.3446], ["Si", 0.3333, 0.1667, 0.3446], ["Si", 0.5, 0.5, 0.3446], ["Si", 0.6667, 0.8333, 0.3446], ["Si", 0.5, 1.0, 0.3446], ["Si", 0.6667, 0.3333, 0.3446], ["Si", 0.8333, 0.6667, 0.3446], ["Si", 0.8333, 0.1667, 0.3446], ["C", 0.1667, 0.6667, 0.3321], ["C", 0.3333, 0.0, 0.3321], ["C", 0.1667, 0.1667, 0.3321], ["C", 0.3333, 0.5, 0.3321], ["C", 0.5, 0.8333, 0.3321], ["C", 0.5, 0.3333, 0.3321], ["C", 0.6667, 0.6667, 0.3321], ["C", 0.8333, 0.0, 0.3321], ["C", 0.6667, 0.1667, 0.3321], ["C", 0.8333, 0.5, 0.3321], ["C", 0.0, 0.8333, 0.3321], ["C", 0.0, 0.3333, 0.3321], ["H", 0.1667, 0.6667, 0.3108], ["H", 0.3333, 0.0, 0.3108], ["H", 0.1667, 0.1667, 0.3108], ["H", 0.3333, 0.5, 0.3108], ["H", 0.5, 0.8333, 0.3108], ["H", 0.5, 0.3333, 0.3108], ["H", 0.6667, 0.6667, 0.3108], ["H", 0.8333, 0.0, 0.3108], ["H", 0.6667, 0.1667, 0.3108], ["H", 0.8333, 0.5, 0.3108], ["H", 0.0, 0.8333, 0.3108], ["H", 0.0, 0.3333, 0.3108], ["Si", 0.0029, 0.507, 0.9962], ["Si", 0.1731, 0.8395, 0.0013], ["Si", 0.9957, 0.9955, 0.0001], ["Si", 0.1657, 0.3348, 0.9966], ["Si", 0.3407, 0.6703, 0.001], ["Si", 0.3306, 0.1616, 0.9999], ["Si", 0.498, 0.4963, 0.0006], ["Si", 0.6625, 0.8339, 0.0007], ["Si", 0.4957, 0.0046, 0.0016], ["Si", 0.6636, 0.3395, 0.9997], ["Si", 0.835, 0.6718, 0.0012], ["Si", 0.8289, 0.1686, 0.9977], ["C", 0.1701, 0.6686, 0.0116], ["C", 0.3325, 0.0023, 0.015], ["C", 0.1636, 0.1661, 0.0109], ["C", 0.3327, 0.4991, 0.0119], ["C", 0.5009, 0.8385, 0.0136], ["C", 0.4961, 0.3311, 0.013], ["C", 0.6647, 0.6667, 0.0125], ["C", 0.8314, 0.001, 0.0118], ["C", 0.6657, 0.1721, 0.0118], ["C", 0.8343, 0.5031, 0.0114], ["C", 0.0023, 0.8346, 0.0132], ["C", 0.9992, 0.3364, 0.0102], ["Si", 0.1669, 0.6663, 0.0496], ["Si", 0.3331, 0.0005, 0.0512], ["Si", 0.1659, 0.1667, 0.0492], ["Si", 0.3325, 0.4991, 0.0497], ["Si", 0.5001, 0.8343, 0.0506], ["Si", 0.4992, 0.3324, 0.0502], ["Si", 0.6662, 0.6665, 0.0502], ["Si", 0.8332, 0.0007, 0.0497], ["Si", 0.667, 0.1682, 0.0497], ["Si", 0.8339, 0.5001, 0.0495], ["Si", 0.0007, 0.8338, 0.0505], ["Si", 1.0, 0.3342, 0.0486], ["C", 0.1667, 0.5, 0.0625], ["C", 0.3333, 0.8333, 0.0625], ["C", 0.1667, 1.0, 0.0625], ["C", 0.3333, 0.3333, 0.0625], ["C", 0.5, 0.6667, 0.0625], ["C", 0.5, 0.1667, 0.0625], ["C", 0.6667, 0.5, 0.0625], ["C", 0.8333, 0.8333, 0.0625], ["C", 0.6667, 1.0, 0.0625], ["C", 0.8333, 0.3333, 0.0625], ["C", 0.0, 0.6667, 0.0625], ["C", 0.0, 0.1667, 0.0625], ["Si", 0.1667, 0.5, 0.1001], ["Si", 0.3333, 0.8333, 0.1001], ["Si", 0.1667, 1.0, 0.1001], ["Si", 0.3333, 0.3333, 0.1001], ["Si", 0.5, 0.6667, 0.1001], ["Si", 0.5, 0.1667, 0.1001], ["Si", 0.6667, 0.5, 0.1001], ["Si", 0.8333, 0.8333, 0.1001], ["Si", 0.6667, 1.0, 0.1001], ["Si", 0.8333, 0.3333, 0.1001], ["Si", 0.0, 0.6667, 0.1001], ["Si", 0.0, 0.1667, 0.1001], ["C", 0.1667, 0.6667, 0.1127], ["C", 0.3333, 0.0, 0.1127], ["C", 0.1667, 0.1667, 0.1127], ["C", 0.3333, 0.5, 0.1127], ["C", 0.5, 0.8333, 0.1127], ["C", 0.5, 0.3333, 0.1127], ["C", 0.6667, 0.6667, 0.1127], ["C", 0.8333, 0.0, 0.1127], ["C", 0.6667, 0.1667, 0.1127], ["C", 0.8333, 0.5, 0.1127], ["C", 0.0, 0.8333, 0.1127], ["C", 0.0, 0.3333, 0.1127], ["Si", 0.1667, 0.6667, 0.1502], ["Si", 0.3333, 0.0, 0.1502], ["Si", 0.1667, 0.1667, 0.1502], ["Si", 0.3333, 0.5, 0.1502], ["Si", 0.5, 0.8333, 0.1502], ["Si", 0.5, 0.3333, 0.1502], ["Si", 0.6667, 0.6667, 0.1502], ["Si", 0.8333, 0.0, 0.1502], ["Si", 0.6667, 0.1667, 0.1502], ["Si", 0.8333, 0.5, 0.1502], ["Si", 0.0, 0.8333, 0.1502], ["Si", 0.0, 0.3333, 0.1502], ["C", 1.0, 0.5, 0.1626], ["C", 0.1667, 0.8333, 0.1626], ["C", 0.0, 0.0, 0.1626], ["C", 0.1667, 0.3333, 0.1626], ["C", 0.3333, 0.6667, 0.1626], ["C", 0.3333, 0.1667, 0.1626], ["C", 0.5, 0.5, 0.1626], ["C", 0.6667, 0.8333, 0.1626], ["C", 0.5, 1.0, 0.1626], ["C", 0.6667, 0.3333, 0.1626], ["C", 0.8333, 0.6667, 0.1626], ["C", 0.8333, 0.1667, 0.1626], ["Si", 1.0, 0.5, 0.2002], ["Si", 0.1667, 0.8333, 0.2002], ["Si", 0.0, 0.0, 0.2002], ["Si", 0.1667, 0.3333, 0.2002], ["Si", 0.3333, 0.6667, 0.2002], ["Si", 0.3333, 0.1667, 0.2002], ["Si", 0.5, 0.5, 0.2002], ["Si", 0.6667, 0.8333, 0.2002], ["Si", 0.5, 1.0, 0.2002], ["Si", 0.6667, 0.3333, 0.2002], ["Si", 0.8333, 0.6667, 0.2002], ["Si", 0.8333, 0.1667, 0.2002], ["C", 0.1667, 0.6667, 0.2128], ["C", 0.3333, 0.0, 0.2128], ["C", 0.1667, 0.1667, 0.2128], ["C", 0.3333, 0.5, 0.2128], ["C", 0.5, 0.8333, 0.2128], ["C", 0.5, 0.3333, 0.2128], ["C", 0.6667, 0.6667, 0.2128], ["C", 0.8333, 0.0, 0.2128], ["C", 0.6667, 0.1667, 0.2128], ["C", 0.8333, 0.5, 0.2128], ["C", 0.0, 0.8333, 0.2128], ["C", 0.0, 0.3333, 0.2128], ["H", 0.1667, 0.6667, 0.2341], ["H", 0.3333, 0.0, 0.2341], ["H", 0.1667, 0.1667, 0.2341], ["H", 0.3333, 0.5, 0.2341], ["H", 0.5, 0.8333, 0.2341], ["H", 0.5, 0.3333, 0.2341], ["H", 0.6667, 0.6667, 0.2341], ["H", 0.8333, 0.0, 0.2341], ["H", 0.6667, 0.1667, 0.2341], ["H", 0.8333, 0.5, 0.2341], ["H", 0.0, 0.8333, 0.2341], ["H", 0.0, 0.3333, 0.2341], ["Ca", 0.4052, 0.7037, 0.8316], ["O", 0.1235, 0.5758, 0.6941], ["O", 0.3541, 0.0771, 0.7114], ["B", 0.3155, 0.4059, 0.8601], ["O", 0.5905, 0.8451, 0.8], ["O", 0.5449, 0.5452, 0.6878], ["O", 0.3382, 0.9884, 0.9302], ["O", 0.5077, 0.0082, 0.5779], ["O", 0.7669, 0.4073, 0.6775], ["Ca", 0.7508, 0.5593, 0.7089], ["O", 0.5742, 0.4283, 0.9273], ["O", 0.3329, 0.4142, 0.6608], ["Ca", 0.7173, 0.2185, 0.7106], ["B", 0.8521, 0.521, 0.6601], ["Ca", 0.1528, 0.7954, 0.6637], ["B", 0.5676, 0.911, 0.7313], ["O", 0.3321, 0.8601, 0.6915], ["O", 0.6372, 0.3283, 0.5771], ["O", 0.2315, 0.0598, 0.6701], ["B", 0.0194, 0.2674, 0.7204], ["B", 0.2014, 0.3705, 0.7765], ["Ca", 0.474, 0.3671, 0.7392], ["Ca", 0.11, 0.1794, 0.6609], ["O", 0.7502, 0.3093, 0.9045], ["O", 0.772, 0.3214, 0.7991], ["O", 0.3346, 0.1358, 0.9678], ["Ca", 0.9966, 0.3517, 0.6081], ["O", 0.1029, 0.2513, 0.7052], ["O", 0.1519, 0.8488, 0.5774], ["O", 0.6527, 0.364, 0.9668], ["O", 0.8083, 0.0516, 0.818], ["O", 0.6277, 0.3196, 0.8391], ["O", 0.9941, 0.5043, 0.5778], ["B", 0.8261, 0.2518, 0.892], ["O", 0.9747, 0.9635, 0.9671], ["O", 0.5275, 0.5349, 0.5769], ["O", 0.6659, 0.8046, 0.5766], ["Ca", 0.8172, 0.1398, 0.7778], ["O", 0.8343, 0.1711, 0.6361], ["B", 0.9549, 0.6342, 0.8782], ["O", 0.6204, 0.8813, 0.8465], ["O", 0.0426, 0.0404, 0.876], ["O", 0.028, 0.0412, 0.5779], ["O", 0.4705, 0.0062, 0.9696], ["O", 0.8107, 0.1575, 0.9659], ["O", 0.5347, 0.816, 0.6575], ["O", 0.8616, 0.999, 0.6629], ["B", 0.1177, 0.6464, 0.8433], ["O", 0.9767, 0.6052, 0.7303], ["Ca", 0.5964, 0.7347, 0.7629], ["B", 0.1747, 0.6195, 0.8895], ["O", 0.2279, 0.5308, 0.6182], ["B", 0.51, 0.7817, 0.9548], ["O", 0.2137, 0.7467, 0.621], ["Ca", 0.8325, 0.036, 0.865], ["O", 0.9965, 0.6502, 0.8517], ["O", 0.4188, 0.4334, 0.8782], ["Ca", 0.3763, 0.4371, 0.6152], ["Ca", 0.6694, 0.9834, 0.6025], ["O", 0.8901, 0.2866, 0.8673], ["O", 0.668, 0.3489, 0.7353], ["O", 0.3702, 0.1938, 0.5764], ["Ca", 0.9728, 0.6645, 0.6022], ["Ca", 0.9847, 0.1654, 0.9395], ["O", 0.1711, 0.334, 0.9646], ["O", 0.884, 0.4897, 0.6354], ["B", 0.6741, 0.9269, 0.8213], ["O", 0.8242, 0.1338, 0.9055], ["O", 0.0118, 0.5355, 0.9645], ["Ca", 0.3353, 0.9844, 0.6053], ["B", 0.5058, 0.2732, 0.5901], ["Ca", 0.7076, 0.7449, 0.6565], ["B", 0.0521, 0.588, 0.7129], ["B", 0.2518, 0.6558, 0.6071], ["O", 0.6754, 0.0634, 0.6723], ["O", 0.5013, 0.4785, 0.9678], ["O", 0.639, 0.8232, 0.9682], ["O", 0.3755, 0.6836, 0.9685], ["O", 0.1588, 0.3068, 0.5767], ["O", 0.0638, 0.6503, 0.8977], ["Ca", 0.3454, 0.4407, 0.9227], ["B", 0.3213, 0.1371, 0.6898], ["O", 0.2298, 0.5677, 0.9067], ["O", 0.3222, 0.4269, 0.7647], ["O", 0.0782, 0.3099, 0.7876], ["O", 0.4, 0.2901, 0.6929], ["O", 0.3196, 0.6922, 0.5811], ["Ca", 0.1472, 0.974, 0.9086], ["B", 0.5714, 0.418, 0.9536], ["O", 0.1698, 0.2888, 0.865], ["O", 0.8348, 0.1705, 0.5784], ["O", 0.4925, 0.7669, 0.7261], ["O", 0.2012, 0.8692, 0.9692], ["B", 0.8001, 0.0789, 0.6572], ["O", 0.6549, 0.6683, 0.6159], ["Ca", 0.8104, 0.4976, 0.7657], ["O", 0.5099, 0.0075, 0.6367], ["B", 0.3921, 0.9698, 0.7085], ["O", 0.8936, 0.6636, 0.6678], ["O", 0.4942, 0.2771, 0.6165], ["O", 0.5125, 0.0025, 0.7239], ["B", 0.1276, 0.1791, 0.8839], ["O", 0.955, 0.8157, 0.9296], ["O", 0.6939, 0.9774, 0.7451], ["B", 0.7009, 0.3174, 0.8201], ["Ca", 0.2344, 0.7236, 0.9394], ["Ca", 0.6227, 0.0848, 0.9323], ["O", 0.8445, 0.6962, 0.9686], ["Ca", 0.6146, 0.4016, 0.8819], ["B", 0.4267, 0.4187, 0.679], ["Ca", 0.6691, 0.2603, 0.6403], ["O", 0.7962, 0.6698, 0.5769], ["O", 0.2202, 0.6611, 0.8634], ["O", 0.6744, 0.5882, 0.7514], ["B", 0.9264, 0.8266, 0.9545], ["B", 0.1042, 0.1728, 0.5909], ["B", 0.3368, 0.0067, 0.9577], ["Ca", 0.8486, 0.5315, 0.9312], ["B", 0.5574, 0.9519, 0.6559], ["O", 0.4986, 0.8239, 0.931], ["B", 0.6621, 0.6694, 0.5884], ["Ca", 0.0608, 0.365, 0.8336], ["O", 0.1285, 0.1932, 0.6169], ["Ca", 0.3774, 0.6613, 0.688], ["O", 0.9303, 0.2818, 0.735], ["O", 0.8271, 0.6018, 0.887], ["O", 0.3199, 0.4726, 0.8369], ["O", 0.1428, 0.6124, 0.8194], ["O", 0.1728, 0.208, 0.91]]}, "structure_after_r2scan": {"lattice_angstrom": [[9.228, 5.328, 0.0], [-9.228, 5.328, 0.0], [0.0, 0.0, 50.295]], "sites_fractional": [["Si", 0.0, 0.5002, 0.5457], ["Si", 0.1631, 0.8352, 0.5459], ["Si", 0.0033, 0.0043, 0.5449], ["Si", 0.1657, 0.329, 0.5441], ["Si", 0.3288, 0.6702, 0.548], ["Si", 0.3408, 0.1702, 0.5434], ["Si", 0.5033, 0.5049, 0.5442], ["Si", 0.6666, 0.8271, 0.5441], ["Si", 0.5026, 0.001, 0.5457], ["Si", 0.6642, 0.3329, 0.5442], ["Si", 0.8274, 0.6667, 0.5438], ["Si", 0.8333, 0.1682, 0.5461], ["C", 0.1657, 0.6685, 0.5332], ["C", 0.3343, 0.9999, 0.5328], ["C", 0.1709, 0.1668, 0.5318], ["C", 0.3318, 0.502, 0.5346], ["C", 0.4992, 0.8315, 0.5338], ["C", 0.5016, 0.3378, 0.5314], ["C", 0.6652, 0.6657, 0.5302], ["C", 0.8332, 0.0001, 0.5333], ["C", 0.6675, 0.1679, 0.5325], ["C", 0.8326, 0.5003, 0.5331], ["C", 0.997, 0.8345, 0.5328], ["C", 0.0008, 0.3333, 0.5328], ["Si", 0.1669, 0.6671, 0.4955], ["Si", 0.3334, 0.9995, 0.4951], ["Si", 0.1675, 0.1663, 0.4945], ["Si", 0.3328, 0.5009, 0.4955], ["Si", 0.4992, 0.8326, 0.4955], ["Si", 0.5004, 0.3343, 0.4943], ["Si", 0.6664, 0.6664, 0.4938], ["Si", 0.8331, 0.9999, 0.4952], ["Si", 0.6669, 0.1667, 0.4951], ["Si", 0.8332, 0.4999, 0.4951], ["Si", 0.9993, 0.8336, 0.495], ["Si", 0.9999, 0.3333, 0.4951], ["C", 0.1667, 0.5, 0.4824], ["C", 0.3333, 0.8333, 0.4824], ["C", 0.1667, 1.0, 0.4824], ["C", 0.3333, 0.3333, 0.4824], ["C", 0.5, 0.6667, 0.4824], ["C", 0.5, 0.1667, 0.4824], ["C", 0.6667, 0.5, 0.4824], ["C", 0.8333, 0.8333, 0.4824], ["C", 0.6667, 1.0, 0.4824], ["C", 0.8333, 0.3333, 0.4824], ["C", 0.0, 0.6667, 0.4824], ["C", 0.0, 0.1667, 0.4824], ["Si", 0.1667, 0.5, 0.4447], ["Si", 0.3333, 0.8333, 0.4447], ["Si", 0.1667, 1.0, 0.4447], ["Si", 0.3333, 0.3333, 0.4447], ["Si", 0.5, 0.6667, 0.4447], ["Si", 0.5, 0.1667, 0.4447], ["Si", 0.6667, 0.5, 0.4447], ["Si", 0.8333, 0.8333, 0.4447], ["Si", 0.6667, 1.0, 0.4447], ["Si", 0.8333, 0.3333, 0.4447], ["Si", 0.0, 0.6667, 0.4447], ["Si", 0.0, 0.1667, 0.4447], ["C", 0.1667, 0.6667, 0.4322], ["C", 0.3333, 0.0, 0.4322], ["C", 0.1667, 0.1667, 0.4322], ["C", 0.3333, 0.5, 0.4322], ["C", 0.5, 0.8333, 0.4322], ["C", 0.5, 0.3333, 0.4322], ["C", 0.6667, 0.6667, 0.4322], ["C", 0.8333, 0.0, 0.4322], ["C", 0.6667, 0.1667, 0.4322], ["C", 0.8333, 0.5, 0.4322], ["C", 0.0, 0.8333, 0.4322], ["C", 0.0, 0.3333, 0.4322], ["Si", 0.1667, 0.6667, 0.3947], ["Si", 0.3333, 0.0, 0.3947], ["Si", 0.1667, 0.1667, 0.3947], ["Si", 0.3333, 0.5, 0.3947], ["Si", 0.5, 0.8333, 0.3947], ["Si", 0.5, 0.3333, 0.3947], ["Si", 0.6667, 0.6667, 0.3947], ["Si", 0.8333, 0.0, 0.3947], ["Si", 0.6667, 0.1667, 0.3947], ["Si", 0.8333, 0.5, 0.3947], ["Si", 0.0, 0.8333, 0.3947], ["Si", 0.0, 0.3333, 0.3947], ["C", 1.0, 0.5, 0.3823], ["C", 0.1667, 0.8333, 0.3823], ["C", 0.0, 0.0, 0.3823], ["C", 0.1667, 0.3333, 0.3823], ["C", 0.3333, 0.6667, 0.3823], ["C", 0.3333, 0.1667, 0.3823], ["C", 0.5, 0.5, 0.3823], ["C", 0.6667, 0.8333, 0.3823], ["C", 0.5, 1.0, 0.3823], ["C", 0.6667, 0.3333, 0.3823], ["C", 0.8333, 0.6667, 0.3823], ["C", 0.8333, 0.1667, 0.3823], ["Si", 1.0, 0.5, 0.3446], ["Si", 0.1667, 0.8333, 0.3446], ["Si", 0.0, 0.0, 0.3446], ["Si", 0.1667, 0.3333, 0.3446], ["Si", 0.3333, 0.6667, 0.3446], ["Si", 0.3333, 0.1667, 0.3446], ["Si", 0.5, 0.5, 0.3446], ["Si", 0.6667, 0.8333, 0.3446], ["Si", 0.5, 1.0, 0.3446], ["Si", 0.6667, 0.3333, 0.3446], ["Si", 0.8333, 0.6667, 0.3446], ["Si", 0.8333, 0.1667, 0.3446], ["C", 0.1667, 0.6667, 0.3321], ["C", 0.3333, 0.0, 0.3321], ["C", 0.1667, 0.1667, 0.3321], ["C", 0.3333, 0.5, 0.3321], ["C", 0.5, 0.8333, 0.3321], ["C", 0.5, 0.3333, 0.3321], ["C", 0.6667, 0.6667, 0.3321], ["C", 0.8333, 0.0, 0.3321], ["C", 0.6667, 0.1667, 0.3321], ["C", 0.8333, 0.5, 0.3321], ["C", 0.0, 0.8333, 0.3321], ["C", 0.0, 0.3333, 0.3321], ["H", 0.1667, 0.6667, 0.3108], ["H", 0.3333, 0.0, 0.3108], ["H", 0.1667, 0.1667, 0.3108], ["H", 0.3333, 0.5, 0.3108], ["H", 0.5, 0.8333, 0.3108], ["H", 0.5, 0.3333, 0.3108], ["H", 0.6667, 0.6667, 0.3108], ["H", 0.8333, 0.0, 0.3108], ["H", 0.6667, 0.1667, 0.3108], ["H", 0.8333, 0.5, 0.3108], ["H", 0.0, 0.8333, 0.3108], ["H", 0.0, 0.3333, 0.3108], ["Si", 0.0022, 0.503, 0.9966], ["Si", 0.1742, 0.8358, 0.0012], ["Si", 0.9964, 0.9912, 0.9991], ["Si", 0.1672, 0.3322, 0.9971], ["Si", 0.3392, 0.6666, 0.0014], ["Si", 0.3312, 0.1583, 0.9996], ["Si", 0.4983, 0.4933, 0.0006], ["Si", 0.6613, 0.8303, 0.0004], ["Si", 0.4979, 0.0015, 0.0022], ["Si", 0.6645, 0.336, 0.0001], ["Si", 0.8331, 0.6674, 0.0016], ["Si", 0.8294, 0.1655, 0.9975], ["C", 0.1692, 0.6652, 0.0116], ["C", 0.3335, 0.9998, 0.0148], ["C", 0.164, 0.1623, 0.0104], ["C", 0.3335, 0.4967, 0.012], ["C", 0.5006, 0.8352, 0.0137], ["C", 0.4962, 0.3281, 0.0128], ["C", 0.6638, 0.6641, 0.0125], ["C", 0.832, 0.9976, 0.0109], ["C", 0.6671, 0.1694, 0.0119], ["C", 0.8342, 0.5001, 0.0117], ["C", 0.0026, 0.8314, 0.0128], ["C", 0.9995, 0.3332, 0.0101], ["Si", 0.1668, 0.6658, 0.0497], ["Si", 0.3332, 0.0002, 0.0511], ["Si", 0.1657, 0.1656, 0.0491], ["Si", 0.3329, 0.4988, 0.0498], ["Si", 0.5, 0.8337, 0.0507], ["Si", 0.4989, 0.3317, 0.0502], ["Si", 0.6657, 0.666, 0.0502], ["Si", 0.8334, 1.0, 0.0493], ["Si", 0.6673, 0.1679, 0.0498], ["Si", 0.8339, 0.4995, 0.0496], ["Si", 0.0009, 0.8335, 0.0503], ["Si", 0.9998, 0.3334, 0.0486], ["C", 0.1667, 0.5, 0.0625], ["C", 0.3333, 0.8333, 0.0625], ["C", 0.1667, 1.0, 0.0625], ["C", 0.3333, 0.3333, 0.0625], ["C", 0.5, 0.6667, 0.0625], ["C", 0.5, 0.1667, 0.0625], ["C", 0.6667, 0.5, 0.0625], ["C", 0.8333, 0.8333, 0.0625], ["C", 0.6667, 1.0, 0.0625], ["C", 0.8333, 0.3333, 0.0625], ["C", 0.0, 0.6667, 0.0625], ["C", 0.0, 0.1667, 0.0625], ["Si", 0.1667, 0.5, 0.1001], ["Si", 0.3333, 0.8333, 0.1001], ["Si", 0.1667, 1.0, 0.1001], ["Si", 0.3333, 0.3333, 0.1001], ["Si", 0.5, 0.6667, 0.1001], ["Si", 0.5, 0.1667, 0.1001], ["Si", 0.6667, 0.5, 0.1001], ["Si", 0.8333, 0.8333, 0.1001], ["Si", 0.6667, 1.0, 0.1001], ["Si", 0.8333, 0.3333, 0.1001], ["Si", 0.0, 0.6667, 0.1001], ["Si", 0.0, 0.1667, 0.1001], ["C", 0.1667, 0.6667, 0.1127], ["C", 0.3333, 0.0, 0.1127], ["C", 0.1667, 0.1667, 0.1127], ["C", 0.3333, 0.5, 0.1127], ["C", 0.5, 0.8333, 0.1127], ["C", 0.5, 0.3333, 0.1127], ["C", 0.6667, 0.6667, 0.1127], ["C", 0.8333, 0.0, 0.1127], ["C", 0.6667, 0.1667, 0.1127], ["C", 0.8333, 0.5, 0.1127], ["C", 0.0, 0.8333, 0.1127], ["C", 0.0, 0.3333, 0.1127], ["Si", 0.1667, 0.6667, 0.1502], ["Si", 0.3333, 0.0, 0.1502], ["Si", 0.1667, 0.1667, 0.1502], ["Si", 0.3333, 0.5, 0.1502], ["Si", 0.5, 0.8333, 0.1502], ["Si", 0.5, 0.3333, 0.1502], ["Si", 0.6667, 0.6667, 0.1502], ["Si", 0.8333, 0.0, 0.1502], ["Si", 0.6667, 0.1667, 0.1502], ["Si", 0.8333, 0.5, 0.1502], ["Si", 0.0, 0.8333, 0.1502], ["Si", 0.0, 0.3333, 0.1502], ["C", 1.0, 0.5, 0.1626], ["C", 0.1667, 0.8333, 0.1626], ["C", 0.0, 0.0, 0.1626], ["C", 0.1667, 0.3333, 0.1626], ["C", 0.3333, 0.6667, 0.1626], ["C", 0.3333, 0.1667, 0.1626], ["C", 0.5, 0.5, 0.1626], ["C", 0.6667, 0.8333, 0.1626], ["C", 0.5, 1.0, 0.1626], ["C", 0.6667, 0.3333, 0.1626], ["C", 0.8333, 0.6667, 0.1626], ["C", 0.8333, 0.1667, 0.1626], ["Si", 1.0, 0.5, 0.2002], ["Si", 0.1667, 0.8333, 0.2002], ["Si", 0.0, 0.0, 0.2002], ["Si", 0.1667, 0.3333, 0.2002], ["Si", 0.3333, 0.6667, 0.2002], ["Si", 0.3333, 0.1667, 0.2002], ["Si", 0.5, 0.5, 0.2002], ["Si", 0.6667, 0.8333, 0.2002], ["Si", 0.5, 1.0, 0.2002], ["Si", 0.6667, 0.3333, 0.2002], ["Si", 0.8333, 0.6667, 0.2002], ["Si", 0.8333, 0.1667, 0.2002], ["C", 0.1667, 0.6667, 0.2128], ["C", 0.3333, 0.0, 0.2128], ["C", 0.1667, 0.1667, 0.2128], ["C", 0.3333, 0.5, 0.2128], ["C", 0.5, 0.8333, 0.2128], ["C", 0.5, 0.3333, 0.2128], ["C", 0.6667, 0.6667, 0.2128], ["C", 0.8333, 0.0, 0.2128], ["C", 0.6667, 0.1667, 0.2128], ["C", 0.8333, 0.5, 0.2128], ["C", 0.0, 0.8333, 0.2128], ["C", 0.0, 0.3333, 0.2128], ["H", 0.1667, 0.6667, 0.2341], ["H", 0.3333, 0.0, 0.2341], ["H", 0.1667, 0.1667, 0.2341], ["H", 0.3333, 0.5, 0.2341], ["H", 0.5, 0.8333, 0.2341], ["H", 0.5, 0.3333, 0.2341], ["H", 0.6667, 0.6667, 0.2341], ["H", 0.8333, 0.0, 0.2341], ["H", 0.6667, 0.1667, 0.2341], ["H", 0.8333, 0.5, 0.2341], ["H", 0.0, 0.8333, 0.2341], ["H", 0.0, 0.3333, 0.2341], ["Ca", 0.3981, 0.6525, 0.8364], ["O", 0.1245, 0.526, 0.695], ["O", 0.4143, 0.0609, 0.7059], ["B", 0.3108, 0.365, 0.8581], ["O", 0.5725, 0.7685, 0.8041], ["O", 0.5606, 0.5199, 0.6856], ["O", 0.3504, 0.983, 0.9304], ["O", 0.5102, 0.0038, 0.5779], ["O", 0.7745, 0.3785, 0.6777], ["Ca", 0.7551, 0.5247, 0.7096], ["O", 0.578, 0.4202, 0.9273], ["O", 0.3411, 0.3853, 0.661], ["Ca", 0.719, 0.1794, 0.7096], ["B", 0.8582, 0.4946, 0.6605], ["Ca", 0.1616, 0.764, 0.6636], ["B", 0.5675, 0.8482, 0.7336], ["O", 0.3322, 0.8131, 0.6931], ["O", 0.6389, 0.3231, 0.577], ["O", 0.2533, 0.0305, 0.6691], ["B", 0.0241, 0.2064, 0.7199], ["B", 0.2031, 0.3022, 0.7781], ["Ca", 0.4799, 0.3088, 0.74], ["Ca", 0.1272, 0.1507, 0.6602], ["O", 0.7394, 0.279, 0.9002], ["O", 0.7972, 0.2803, 0.8021], ["O", 0.3357, 0.1286, 0.9671], ["Ca", 0.9996, 0.3431, 0.6076], ["O", 0.1201, 0.2016, 0.7064], ["O", 0.1511, 0.8406, 0.5777], ["O", 0.6548, 0.3593, 0.967], ["O", 0.7979, 0.9813, 0.8182], ["O", 0.6447, 0.3009, 0.8383], ["O", 0.997, 0.4984, 0.5778], ["B", 0.8119, 0.216, 0.8887], ["O", 0.981, 0.9528, 0.9655], ["O", 0.5297, 0.5288, 0.5769], ["O", 0.6676, 0.7968, 0.5767], ["Ca", 0.817, 0.0809, 0.7793], ["O", 0.8427, 0.1518, 0.6354], ["B", 0.9491, 0.6066, 0.8787], ["O", 0.6149, 0.8321, 0.8496], ["O", 0.0435, 0.0155, 0.8832], ["O", 0.0277, 0.0344, 0.5777], ["O", 0.4771, 0.0027, 0.9699], ["O", 0.8114, 0.1562, 0.9655], ["O", 0.5398, 0.7866, 0.6589], ["O", 0.8769, 0.9816, 0.6618], ["B", 0.1044, 0.5945, 0.8449], ["O", 0.9764, 0.5569, 0.7308], ["Ca", 0.5737, 0.6612, 0.7664], ["B", 0.1446, 0.5561, 0.8922], ["O", 0.2347, 0.5206, 0.6181], ["B", 0.5027, 0.7691, 0.9546], ["O", 0.2124, 0.7309, 0.6208], ["Ca", 0.8309, 0.9903, 0.867], ["O", 0.999, 0.6251, 0.8526], ["O", 0.4158, 0.4105, 0.8766], ["Ca", 0.3767, 0.4212, 0.614], ["Ca", 0.6748, 0.9757, 0.601], ["O", 0.8741, 0.2394, 0.8638], ["O", 0.677, 0.2992, 0.7379], ["O", 0.3716, 0.1885, 0.5766], ["Ca", 0.9695, 0.6528, 0.602], ["Ca", 0.9929, 0.2106, 0.9379], ["O", 0.178, 0.3345, 0.9652], ["O", 0.8853, 0.4669, 0.6352], ["B", 0.6633, 0.8615, 0.8237], ["O", 0.8179, 0.1088, 0.9044], ["O", 0.0091, 0.5264, 0.9645], ["Ca", 0.3366, 0.9705, 0.6053], ["B", 0.508, 0.2582, 0.59], ["Ca", 0.7191, 0.7246, 0.6562], ["B", 0.0526, 0.5399, 0.7134], ["B", 0.2547, 0.6438, 0.6067], ["O", 0.6854, 0.0363, 0.6714], ["O", 0.5026, 0.4732, 0.9675], ["O", 0.6333, 0.8186, 0.9678], ["O", 0.3697, 0.6781, 0.9686], ["O", 0.16, 0.2998, 0.5771], ["O", 0.0429, 0.5992, 0.8987], ["Ca", 0.3578, 0.4375, 0.9242], ["B", 0.3555, 0.1121, 0.6868], ["O", 0.2022, 0.5177, 0.9115], ["O", 0.3238, 0.3549, 0.7664], ["O", 0.0772, 0.2453, 0.788], ["O", 0.4254, 0.2644, 0.6906], ["O", 0.3214, 0.6835, 0.581], ["Ca", 0.1551, 0.9995, 0.9219], ["B", 0.5737, 0.4117, 0.9539], ["O", 0.1675, 0.2477, 0.8637], ["O", 0.8356, 0.1678, 0.5783], ["O", 0.4843, 0.7052, 0.728], ["O", 0.2081, 0.8634, 0.969], ["B", 0.8121, 0.0589, 0.656], ["O", 0.6646, 0.6577, 0.6157], ["Ca", 0.8123, 0.4518, 0.7673], ["O", 0.5163, 0.9771, 0.6365], ["B", 0.4163, 0.9297, 0.7072], ["O", 0.9041, 0.6366, 0.6693], ["O", 0.497, 0.2493, 0.6167], ["O", 0.529, 0.9501, 0.7238], ["B", 0.1277, 0.1594, 0.8863], ["O", 0.9675, 0.788, 0.931], ["O", 0.6844, 0.903, 0.7498], ["B", 0.7245, 0.2861, 0.8221], ["Ca", 0.2246, 0.7091, 0.9389], ["Ca", 0.6179, 0.0608, 0.9317], ["O", 0.8358, 0.6858, 0.9689], ["Ca", 0.6147, 0.3827, 0.8809], ["B", 0.443, 0.3922, 0.6776], ["Ca", 0.6729, 0.2355, 0.64], ["O", 0.799, 0.6634, 0.5764], ["O", 0.1849, 0.5718, 0.8655], ["O", 0.6689, 0.5328, 0.7516], ["B", 0.9287, 0.8107, 0.9547], ["B", 0.1096, 0.1645, 0.5906], ["B", 0.3472, 0.0003, 0.9581], ["Ca", 0.8459, 0.5267, 0.9322], ["B", 0.5651, 0.9224, 0.6556], ["O", 0.4889, 0.7999, 0.9297], ["B", 0.6662, 0.661, 0.588], ["Ca", 0.0574, 0.323, 0.8327], ["O", 0.1421, 0.182, 0.6165], ["Ca", 0.3821, 0.6195, 0.6879], ["O", 0.925, 0.2109, 0.7331], ["O", 0.8232, 0.5861, 0.8863], ["O", 0.3141, 0.4199, 0.8335], ["O", 0.136, 0.5702, 0.8207], ["O", 0.1752, 0.2171, 0.9113]]}, "definitions": "The barrier for holes is the channel's valence edge less the insulator's, and that for electrons is the insulator's conduction edge less the channel's. By our own rule, the glass's valence edge passes over one filled level for every 20 anions, which in oxides usually puts it 0.2 to 0.7 eV under the highest, and with nitrogen can put it further. Its conduction edge passes over up to as many empty levels that are spread over fewer than ten atoms.", "run_times": ["r²SCAN and HSE06 on the channel's crystal (8 atoms): 8 s on 16 vCPUs (Intel Xeon).", "melt, quench and vibrations of the glass with PET-MAD, 6 runs (126 atoms): 2,785 to 2,914 s each on 4 vCPUs (AMD EPYC).", "r²SCAN relaxation of the glass in the DFT code, 6 runs (126 atoms): 351 to 1,269 s each on 16 vCPUs (AMD EPYC).", "levels of the glass in the DFT code, once with HSE06 and twice with dielectric-dependent PBE0, 6 runs (126 atoms): 346 to 601 s each on 16 vCPUs (AMD EPYC, Intel Xeon).", "melt and quench of the insulator on the channel with PET-MAD, 10 runs (297 atoms): 1,559 to 2,600 s each on 16 vCPUs (AMD EPYC).", "r²SCAN relaxation of the stack in the DFT code, 10 runs (393 atoms): 287 to 951 s each on 16 vCPUs (AMD EPYC, Intel Xeon)."]}